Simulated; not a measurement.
{"formula": "ZnVSi2O6", "space_group": "C2/c", "property": "band gap", "method": {"name": "HSE06, without phonons or spin–orbit coupling", "program": "dft", "known_error": "In our tests on seven magnetic oxides of Ti or V, HSE06's gap was 0.9 to 2.2 eV wider than the measured one."}, "notes": ["Excitations within a partly filled d shell can absorb light far below this gap.", "Coordinates of k are in the reciprocal axes of the conventional cell.", "The remaining notes are on the crystal's structure and ground state.", "r²SCAN+U can choose the wrong magnetic order, or give one to a crystal that really has none."], "values": {"band_gap_eV": 2.52, "gap_type": "indirect", "valence_top_at": "zone-boundary point k = (0, 1, 0)", "conduction_bottom_at": "Γ", "least_direct_gap_eV": 2.57, "least_direct_gap_at": "Γ", "sizes_of_the_largest_moments_within_atomic_spheres_μB": {"V": 2.27}}, "structure": {"cell": {"a": 9.743, "b": 9.196, "c": 5.314, "beta": 109.99}, "sites": [["Zn", "4e", 0, 0.241, 0.25], ["V", "4e", 0, 0.9059, 0.25], ["Si", "8f", 0.1948, 0.415, 0.7238], ["O", "8f", 0.1175, 0.2606, 0.6221], ["O", "8f", 0.1271, 0.0864, 0.163], ["O", "8f", 0.1426, 0.4748, 0.9662]], "relaxed_in": "r²SCAN+U (U = 1 eV on V)", "starting_structure": "a calculated one from the Alexandria database"}, "ground_state": {"method": "r²SCAN+U", "program": "dft", "energy_above_hull_meV_per_atom": 39, "band_gap_eV": 1.56, "magnetic_order": "antiferromagnetic"}, "run_times": {"this_property": ["HSE06 single point with band energies (20 atoms, 36 k-points, bands at 5 k-points, spin-polarised): 49 s on 16 vCPUs (AMD EPYC)."]}}